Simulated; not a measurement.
{"formula": "CdGaPS", "space_group": "R3m", "property": "point defect", "of": {"defect": "Ga on Cd's site"}, "method": {"name": "r²SCAN supercell at one k-point, searched from several starting structures in PBEsol, corrected for its size, and set against HSE06's band edges", "program": "VASP 6.6.1, with our DFT code for the band edges and the permittivity, and pydefect 0.10.1 for the correction"}, "notes": ["Charges from +1 to −1 were calculated, in a supercell of 48 atoms whose images lie 10.6 Å apart. There, at one mean-value k-point, away from Γ, VASP relaxed twelve defect structures with PBEsol, and then, with r²SCAN, the best at each charge that the defect held. A relaxation stops, often at its first step in the second functional, once it is predicted to gain under 4 meV more in the first or 8 meV in the second, and that gain is counted. One that runs out of steps may have up to 50 meV left. The size correction (after Kumagai and Oba) uses a static permittivity of 10.5 to 10.6 by axis.", "Only the nearest neighbours are listed, so longer bonds may be left out.", "The remaining notes are on the crystal's structure and ground state.", "The gap in r²SCAN is typically 20 to 30% too narrow, by our tests."], "caution": "Some of these results are doubtful; see the notes after them.", "structure": {"cell": {"a": 3.949, "c": 19.997}, "sites": [["Cd", "3a", 0, 0, 0], ["Ga", "3a", 0, 0, 0.4949], ["P", "3a", 0, 0, 0.1261], ["S", "3a", 0, 0, 0.6112]], "relaxed_in": "r²SCAN", "starting_structure": "a calculated one, made by putting other elements into a structure from the Materials Project or the Crystallography Open Database and relaxing it with the learned potential PET-OMat"}, "values": {"host_band_gap_eV": 2.13, "stable_charges": [1, 0], "transition_levels": [{"charges": "+1/0", "above_valence_band_eV": 2.11, "below_conduction_band_eV": 0.02, "kind": "shallow donor"}], "formation_energy_with_fermi_level_at_valence_band_top_eV": {"+1": -1.21, "0": 0.9, "-1": 3.43}, "formation_energy_with_fermi_level_in_mid_gap_eV": -0.15, "growth_for_these_energies": {"favours_the_defect": "most", "chemical_potentials_from_elements_at_0_K_eV": {"Ga": 0.0, "Cd": -0.06}, "in_equilibrium_with": ["the phases into which the crystal would decompose, in its place", "solid CdS from the Materials Project", "solid GaS from the Materials Project"]}, "opposite_growth": {"chemical_potentials_from_elements_at_0_K_eV": {"Ga": -0.78, "Cd": -0.07}, "in_equilibrium_with": ["the phases into which the crystal would decompose, in its place", "solid GaP from the Materials Project", "solid CdP₂ from the Materials Project", "solid Cd₃P₂ from the Materials Project"], "adds_to_formation_energy_eV": 0.78}}, "ground_state": {"method": "r²SCAN", "program": "our DFT code", "energy_above_hull_meV_per_atom": 39, "magnetic_order": "none"}, "notes_on_the_results": {"notes": ["Aligned by the mean electrostatic potential, HSE06's valence-band top lies 0.29 eV below r²SCAN's, and its conduction-band bottom 0.17 eV above r²SCAN's, whose gap is 1.67 eV with the supercell's settings. Unless it is said below, a deep level stays put while those edges move, so its depth changes by that edge's shift.", "The level (+1/0) is shallow: no deeper state of its electron was found by a search that began in PBEsol, and a hydrogen-like model with a calculated band mass of 0.14 free-electron masses binds it by roughly 0.017 eV. No negative state was found to be stable in the gap (though the crossing (+1/−1) lies only 0.19 eV inside the conduction band).", "At a charge of +1, it has 3 S at 2.32 Å and 1 P at 2.41 Å, where Cd had 1 P at 2.52 Å and 3 S at 2.54 Å.", "At a charge of −1 it or the atoms near it can rearrange, but the best such structure that was found misses being stable by 0.40 eV where it comes nearest: it has 2 S at 2.49 Å, 1 P at 2.55 Å and 2 Cd at 2.91 to 2.94 Å, where Cd had 1 P at 2.52 Å and 3 S at 2.54 Å (of which 1 S is now 3.46 Å away), and lies 1.3 Å off the site.", "These energies put the crystal 39 meV per atom above its competing phases of other formulas, so it is taken as level with them, which narrows the chemical potentials' range or fixes them.", "With the Fermi level less than 1.21 eV above the valence-band top its energy is below zero, so it would form until it had pushed the Fermi level back."], "on_the_method": {"known_error": "This sort of defect wasn't checked systematically, but donors' levels deeper than 0.1 eV were 0.4 eV from measured ones on average, and anion vacancies' 0.6 eV; formation energies were 0.5 eV off for Schottky and Frenkel pairs, nearly all in halides, and a like calculation of neutral oxygen vacancies was 0.8 eV off."}}, "run_times": {"this_property": ["Our DFT code, r²SCAN single point (4 atoms, 108 k-points): 5 s on 4 vCPUs (AMD EPYC).", "Our DFT code, HSE06 single point (4 atoms, 108 k-points): 11 s on 16 vCPUs (AMD EPYC).", "Our DFT code, r²SCAN single point with band energies (4 atoms, 256 k-points, bands at 4 k-points): 8 s on 4 vCPUs (AMD EPYC).", "Our DFT code, r²SCAN DFPT Γ-point phonons, permittivity and Born charges with their ground state (4 atoms, 196 k-points, 784-point k-mesh for the density and further k-points of its own for the field's response): 95 s on 4 vCPUs (AMD EPYC).", "pydefect, finite-size charge corrections, 15 runs: 2 to 3 s each on 4 vCPUs, summing to 41 s.", "Its runs, timed or not, include those on the perfect crystal, and any on an element, but not those behind its hull of competing phases."]}}